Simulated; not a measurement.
{"formula": "C28H28MnN6O12", "space_group": "P-1", "property": "Bader charges", "method": {"name": "r²SCAN+rVV10, with Bader's analysis of the density", "program": "our DFT code", "known_error": "In our tests on over 100 crystals, our DFT code's and VASP's mean charges of an element differed by 0.01 e in the median, and by about 0.3 e at most, in perchlorates, where our DFT code's match a calculation with all the electrons."}, "notes": ["Sites are numbered by element in the order of the structure's list, and are given only where an element's atoms differ by 0.05 e or more.", "A Bader charge is not an oxidation state: in a salt it's usually smaller, and in an alloy it also counts how the atoms share the space.", "Our own script averages the atoms' charges, and gives any maximum of the density on a bond between two like atoms of a non-metal or metalloid to those atoms.", "The remaining notes are on the crystal's structure and ground state.", "Without a U, the gap in r²SCAN+rVV10 of a compound with moments on an open d shell can be several times too narrow.", "r²SCAN+rVV10 can choose the wrong magnetic order, or give one to a crystal that really has none."], "caution": "The crystal's structure or ground state is in some doubt; see the notes after the results.", "values": {"mean_charges_e": {"N": -1.37, "H": 0.32, "Mn": 1.56, "C": 0.46, "O": -1.27}, "charges_of_unlike_sites_e": {"H1": 0.09, "H2": 0.18, "H3": 0.57, "H4": 0.57, "H5": 0.07, "H6": 0.63, "H7": 0.09, "H8": 0.64, "H9": 0.08, "H10": 0.07, "H11": 0.63, "H12": 0.62, "H13": 0.1, "H14": 0.12, "C1": 1.19, "C2": 0.39, "C3": 0.01, "C4": 0.39, "C5": -0.02, "C6": 1.74, "C7": 0.52, "C8": -0.03, "C9": 0.01, "C10": 0.56, "C11": 1.75, "C12": -0.01, "C13": 0.0, "C14": -0.01}, "mean_basin_volumes_Å3": {"N": 13.8, "H": 4.4, "Mn": 10.6, "C": 9.0, "O": 17.7}}, "structure": {"cell": {"a": 8.406, "b": 8.74, "c": 10.594, "alpha": 95.56, "beta": 100.39, "gamma": 113.05}, "sites": [["N", "2i", 0.0337, 0.2545, 0.5895], ["N", "2i", 0.1385, 0.7367, 0.5879], ["N", "2i", 0.2273, 0.9715, 0.1214], ["H", "2i", 0.0234, 0.4048, 0.8398], ["H", "2i", 0.0443, 0.1512, 0.4021], ["H", "2i", 0.143, 0.2457, 0.6499], ["H", "2i", 0.1921, 0.7479, 0.6879], ["H", "2i", 0.1822, 0.4542, 0.1503], ["H", "2i", 0.2343, 0.238, 0.8927], ["H", "2i", 0.2454, 0.101, 0.3009], ["H", "2i", 0.301, 0.3048, 0.0426], ["H", "2i", 0.3788, 0.5794, 0.5686], ["H", "2i", 0.3781, 0.4473, 0.3476], ["H", "2i", 0.4205, 0.653, 0.8448], ["H", "2i", 0.4408, 0.4825, 0.8154], ["H", "2i", 0.4683, 0.7576, 0.0561], ["H", "2i", 0.4843, 0.0355, 0.419], ["Mn", "1a", 0, 0, 0], ["C", "2i", 0.0128, 0.7858, 0.5401], ["C", "2i", 0.0647, 0.6635, 0.3707], ["C", "2i", 0.0633, 0.591, 0.2477], ["C", "2i", 0.1765, 0.659, 0.4847], ["C", "2i", 0.1787, 0.5136, 0.2437], ["C", "2i", 0.215, 0.8346, 0.9083], ["C", "2i", 0.2915, 0.8801, 0.0538], ["C", "2i", 0.2912, 0.5097, 0.3575], ["C", "2i", 0.2931, 0.5829, 0.4803], ["C", "2i", 0.2977, 0.0252, 0.2493], ["C", "2i", 0.3669, 0.1629, 0.6815], ["C", "2i", 0.4228, 0.8343, 0.1134], ["C", "2i", 0.4316, 0.9873, 0.3156], ["C", "2i", 0.4935, 0.8871, 0.2475], ["O", "2i", 0.0949, 0.8805, 0.8623], ["O", "2i", 0.1911, 0.2484, 0.9719], ["O", "2i", 0.2777, 0.757, 0.8402], ["O", "2i", 0.3105, 0.1156, 0.562], ["O", "2i", 0.3147, 0.2535, 0.7522], ["O", "2i", 0.5069, 0.6052, 0.8385]], "relaxed_in": "r²SCAN+rVV10", "starting_structure": "a measured one from the Crystallography Open Database"}, "ground_state": {"method": "r²SCAN+rVV10", "program": "our DFT code", "energy_above_hull_meV_per_atom": 161, "magnetic_order": "ferromagnetic", "kind_of_order_is_decided_in_this_method": false}, "notes_on_the_results": {"notes": ["The remaining notes are on the crystal's structure and ground state.", "Its volume ends 7% smaller than in the measured structure from which it began. The calculation leaves out thermal and zero-point expansion.", "The magnetic order is undecided, since the lowest states are too close to rank with confidence. The spins lie 8.4 Å or more apart and hardly couple, so they would be paramagnetic at all but the lowest temperatures."]}, "run_times": {"this_property": ["Our DFT code, r²SCAN+rVV10 single point with Bader charges (75 atoms, 64 k-points, spin-polarised): 3.1 min on 16 vCPUs (AMD EPYC)."]}}